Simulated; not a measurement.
{"formula": "Zr3NiPt2ZnAl2", "space_group": "Amm2", "property": "orbital make-up of the electronic states", "method": {"name": "r²SCAN, with Löwdin's projections of the states", "program": "our DFT code", "known_error": "In our tests on 61 crystals, our DFT code and VASP agreed within 0.05 eV on a centre and 1 point on a share nine times in ten, but another choice of orbitals often changes a share by 10 to 60% of itself, and typically moves a centre by 0.1 eV, or by 0.3 for an early metal's d and 0.7 for a metal's p."}, "notes": ["Our DFT code projects the states on free atoms' orbitals, made orthogonal by Löwdin's method, and our own script averages over energy, so counts and shares are approximate.", "A shell's centre is the mean energy of the middle 80% of its filled states, over all its element's atoms, and its marks are the means around their 10% and 90% points. Its count includes its share of the bonds, so a formally empty shell has one too.", "In our tests against measurement (in arXiv:1505.05245 and arXiv:2007.11150), r²SCAN put the d states of Zn and Cd 1.6 to 3.2 eV too high.", "Energies are from the Fermi level, and states are counted down to −12 eV, or −17 for Zr 4d, Zn 3d and Al 3p. A shell may have gaps between its marks, so its centre is a mean and needn't be a level. Weight in a distant band can pull a mark far out, and the centre too.", "Densities of states are of both spins, and are converged to about 5%, except beside narrow peaks and in dips. Those at the Fermi level are averaged over about 0.1 eV, so beside a steep edge they take in its tail.", "The rest of the states lies in shells that aren't named, such as most elements' outer s, or in no orbital, as between the atoms. Most metals' empty p shells aren't projected on, so their neighbours' counts and shares take in part of that weight.", "These states are calculated without spin–orbit coupling, which would split Pt 5d."], "structure": {"cell": {"a": 3.517, "b": 12.203, "c": 7.127}, "sites": [["Zr", "2a", 0, 0, 0], ["Zr", "4d", 0, 0.1959, 0.3925], ["Ni", "2a", 0, 0, 0.5992], ["Pt", "4e", 0.5, 0.1699, 0.0902], ["Zn", "2b", 0.5, 0, 0.3439], ["Al", "4e", 0.5, 0.1211, 0.718]], "relaxed_in": "r²SCAN", "starting_structure": "a calculated one from the Open Quantum Materials Database"}, "values": {"filled_shells": {"Zr 4d": {"electrons_per_atom": 3.1, "centre_eV": -2.61, "lower_mark_eV": -5.7, "upper_mark_eV": -0.4}, "Ni 3d": {"electrons_per_atom": 8.9, "centre_eV": -2.17, "lower_mark_eV": -3.1, "upper_mark_eV": -1.1}, "Pt 5d": {"electrons_per_atom": 8.8, "centre_eV": -4.22, "lower_mark_eV": -5.3, "upper_mark_eV": -2.7}, "Zn 3d": {"electrons_per_atom": 9.9, "centre_eV": -7.21, "lower_mark_eV": -7.3, "upper_mark_eV": -6.8}, "Al 3p": {"electrons_per_atom": 2.5, "centre_eV": -3.09, "lower_mark_eV": -6.4, "upper_mark_eV": -0.5}}, "states_at_the_fermi_level_per_eV_per_atom": 0.54, "mean_states_per_eV_per_atom_in_ranges_from_the_fermi_level": {"−1.5 to 0 eV": 0.64, "−0.3 to 0 eV": 0.56, "0 to 0.3 eV": 0.35, "0 to 1.5 eV": 0.59}, "shares_at_the_fermi_level_percent": {"Zr 4d": 50, "Al 3p": 17, "Pt 5d": 9, "Ni 3d": 8, "the rest": 17}, "states_at_the_fermi_level_per_eV_per_atom_of_its_element": {"Zr 4d": 0.8, "Ni 3d": 0.38, "Pt 5d": 0.21, "Zn 3d": 0.011, "Al 3p": 0.42}}, "ground_state": {"method": "r²SCAN", "program": "our DFT code", "energy_above_hull_meV_per_atom": 0, "magnetic_order": "none"}, "notes_on_the_results": {"notes": ["Within 1.5 eV of the Fermi level the density of states, per eV and atom and averaged over about 0.1 eV, is highest (1.02) at +1.10 eV. Within 1.5 eV of the Fermi level it is lowest (0.25) at +0.25 eV."]}, "run_times": {"this_property": ["Our DFT code, r²SCAN single point with density of states (9 atoms, 360 k-points, 2,299-point k-mesh for the density of states): 50 s on 16 vCPUs (AMD EPYC)."]}}